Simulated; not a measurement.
{"formula": "Ni3ZnGa3", "space_group": "R-3m", "property": "plasma frequency and Fermi velocity", "method": {"name": "r²SCAN", "program": "The DFT code and BoltzTraP2 26.3.1", "known_error": "In our tests on 28 metals, its plasma frequencies missed the measured ones by 13% in the median and were mostly too high, most of all in the magnets Fe and FeSn, at 1.7 and 2.6 times the measured."}, "notes": ["BoltzTraP2 interpolated the bands from 245 irreducible k-points. The sums over the Fermi surface are at 300 K, without spin–orbit coupling. The plasma frequency is Drude's, unscreened. All electrons are taken to have one mean free path λ, which isn't calculated. Correlations that make electrons heavier are left out."], "caution": "The crystal's structure or ground state is in some doubt; see the notes after the results.", "values": {"plasma_frequency_eV": 6.51, "rms_fermi_velocity_1e5_m_per_s": 6.68, "resistivity_times_mean_free_path_1e-16_ohm_m2": 8.15, "lowest_plasma_frequency_eV": 6.43, "highest_plasma_frequency_eV": 6.67, "resistivity_times_mean_free_path_along_best_axis_1e-16_ohm_m2": 7.77, "resistivity_times_mean_free_path_along_worst_axis_1e-16_ohm_m2": 8.35}, "structure": {"cell": {"a": 8.063, "c": 4.893}, "sites": [["Ni", "9d", 0.5, 0, 0.5], ["Zn", "3a", 0, 0, 0], ["Ga", "9e", 0.5, 0, 0]], "relaxed_in": "r²SCAN", "starting_structure": "a calculated one from the Alexandria database"}, "ground_state": {"method": "r²SCAN", "program": "dft", "energy_above_hull_meV_per_atom": 84, "magnetic_order": "none"}, "notes_on_the_results": {"notes": ["The plasma frequency is 6.43 eV in the ab plane and 6.67 along c, with a root mean square of 6.51. On their own k-mesh, these sums have 0.48 states per eV and atom at the Fermi level.", "The resistivity times λ is 8.35 × 10⁻¹⁶ Ω m² in the ab plane and 7.77 along c, with a harmonic mean of 8.15.", "The remaining notes are on the crystal's structure and ground state.", "The crystal lies 84 meV per atom above another structure of this formula, one from the Materials Project in space group Ia-3d."]}, "run_times": {"this_property": ["r²SCAN single point with band energies, 2 runs (7 atoms, 8×8×8 k-mesh): 19 s (bands at 116 k-points) and 50 s (bands at 245 k-points) on 4 vCPUs (Intel Xeon).", "r²SCAN single point with band energies (7 atoms, 8×8×8 k-mesh, bands at 320 k-points): 12 s on 16 vCPUs (Intel Xeon).", "BoltzTraP2, band interpolation and Boltzmann transport, 2 runs (7 atoms, 3 bands): 9 s (245 irreducible k-points) and 10 s (116 irreducible k-points) on 4 vCPUs (AMD EPYC).", "Together these used 9.1 vCPU-minutes."]}}